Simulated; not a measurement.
{"formula": "GeTe", "space_group": "Pnma", "property": "dielectric response", "method": {"name": "r²SCAN perturbation theory for the field, and r²SCAN+rVV10 finite displacements for the vibrations, at 0 K", "program": "dft", "known_error": "In our tests against measurements, in r²SCAN, electronic permittivities of main-group and closed-shell compounds were typically 4% too high (65 crystals), and static ones from 20 to 40 were 16% off (20, mostly measured at room temperature)."}, "notes": ["In our tests on crystals that have gaps under 1.5 eV and no Pb or Bi, the electronic permittivity was up to 40% off.", "The indices and the reflectance, at normal incidence, hold well below the gap and above the vibrations, and the polarisability is by Clausius and Mossotti's relation. A single permittivity is a mean over directions, and the single index and the reflectance follow from the mean electronic permittivity. The principal indices are listed lowest first, and the birefringence is their spread.", "Tensors have x along a and y in the plane of a and b, and a Born tensor is that of the atom at its site's listed position, with a row for each direction of the field.", "The listed frequencies are harmonic, at Γ and transverse, with each degenerate set given once. Stability away from Γ wasn't calculated.", "The values leave out spin–orbit coupling."], "caution": "The crystal's structure or ground state is in some doubt; see the notes after the results.", "values": {"static_permittivity": 23.9, "electronic_permittivity": 17.9, "ionic_permittivity": 5.99, "refractive_index": 4.23, "principal_refractive_indices": [3.6, 4.348, 4.668], "birefringence": 1.068, "reflectance_below_the_gap": 0.381, "electronic_polarisability_Å3_per_formula_unit": 11.5, "static_permittivity_tensor": [[15.2, 0, 0], [0, 33.2, 0], [0, 0, 23.3]], "electronic_permittivity_tensor": [[13.0, 0, 0], [0, 21.8, 0], [0, 0, 18.9]], "born_charges_e": [{"site": "Ge", "mean": 2.44, "tensor": [[1.61, 0, -0.35], [0, 3.34, 0], [-0.52, 0, 2.39]]}, {"site": "Te", "mean": -2.44, "tensor": [[-1.61, 0, 0.3], [0, -3.34, 0], [0.88, 0, -2.39]]}], "infrared_active_frequencies_cm-1": [48, 70, 135, 161, 166, 167, 179], "permittivity_that_each_adds": [0.01, 0.19, 3.79, 1.0, 0.37, 0.45, 0.17], "other_optical_frequencies_cm-1": [21, 23, 54, 58, 63, 65, 78, 135, 142, 144, 163, 165, 171, 187], "highest_polar_longitudinal_frequency_cm-1": 185}, "measured": ["Measured on GeTe (R3m): electronic permittivity 37 (crystalline, degenerate p-type).", "Measured on GeTe (R3m): electronic permittivity 36 (295 K).", "Measured on GeTe (rhombohedral, R3m): highest zone-centre phonon 122 cm⁻¹ (A1 mode, Raman).", "Measured on GeTe (rhombohedral ferroelectric, R3m): highest zone-centre phonon 127 cm⁻¹ (Raman scattering).", "Measured on GeTe (R3m): refractive index 6 (polycrystal, 298 K, zero-frequency limit, electronic part only).", "Measured on GeTe (R3m): refractive index 6."], "structure": {"cell": {"a": 11.819, "b": 4.141, "c": 4.633}, "sites": [["Ge", "4c", 0.13, 0.25, 0.0944], ["Te", "4c", 0.358, 0.25, 0.9926]], "relaxed_in": "r²SCAN+rVV10", "starting_structure": "a calculated one from the Materials Project"}, "ground_state": {"method": "r²SCAN+rVV10", "program": "dft", "energy_above_hull_meV_per_atom": 57, "magnetic_order": "none"}, "notes_on_the_results": {"notes": ["Light that passes straight through the layers has indices of 4.348 and 4.668, which differ by 0.320.", "Of the 5.99 that the ions add to the mean permittivity, 3.79 comes from the vibration at 135 cm⁻¹ (kinetic energy 64% Ge and 36% Te) and 1.00 from that at 161 cm⁻¹ (66% Ge and 34% Te). The lowest vibration that adds 0.1 or more is at 70 cm⁻¹ (61% Te and 39% Ge), and adds 0.19. The polar vibrations' mean frequency, weighted by what each adds and taken over inverse squares, is 137 cm⁻¹.", "The lowest optical vibration's kinetic energy is 64% Te and 36% Ge, and the highest one's 65% Ge and 35% Te.", "The structure's symmetry forbids piezoelectricity.", "The remaining notes are on the crystal's structure and ground state.", "Started from a learned potential's guess instead, DFT relaxes the crystal into another form, with space group Pnma and 26.71 Å³ per atom, which is 15 meV per atom lower.", "The crystal lies 57 meV per atom above another structure of this formula, one from Alexandria in space group R-3m.", "Another structure of this formula, one from the Materials Project in space group R3m, lies 32 meV per atom below the crystal.", "In r²SCAN+rVV10, a gap as narrow as this crystal's is often half the real one, or less."]}, "run_times": {"this_property": ["r²SCAN+rVV10 finite-difference Γ-point phonons with their ground state (8 atoms, 168 k-points): 78 s on 16 vCPUs (AMD EPYC).", "r²SCAN DFPT permittivity and Born charges with their ground state (8 atoms, 168 k-points, 1,728-point k-mesh for the field's response in a reduced basis): 3.6 min on 16 vCPUs (AMD EPYC).", "Together these used 78 vCPU-minutes."]}}